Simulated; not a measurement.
{"formula": "YSc2ZrAs4", "space_group": "P2/m", "property": "plasma frequency and Fermi velocity", "method": {"name": "r²SCAN", "program": "The DFT code and BoltzTraP2 26.3.1", "known_error": "In our tests on 28 metals, its plasma frequencies missed the measured ones by 13% in the median and were mostly too high, most of all in the magnets Fe and FeSn, at 1.7 and 2.6 times the measured."}, "notes": ["BoltzTraP2 interpolated the bands from 882 irreducible k-points. The sums over the Fermi surface are at 300 K, without spin–orbit coupling. The plasma frequency is Drude's, unscreened. All electrons are taken to have one mean free path λ, which isn't calculated. Correlations that make electrons heavier are left out."], "structure": {"cell": {"a": 6.781, "b": 3.925, "c": 6.807, "beta": 109.36}, "sites": [["Y", "1a", 0, 0, 0], ["Sc", "1e", 0.5, 0.5, 0], ["Sc", "1g", 0.5, 0, 0.5], ["Zr", "1f", 0, 0.5, 0.5], ["As", "2m", 0.2551, 0, 0.7447], ["As", "2n", 0.2601, 0.5, 0.2608]], "relaxed_in": "r²SCAN", "starting_structure": "a calculated one from the Alexandria database"}, "values": {"plasma_frequency_eV": 3.92, "rms_fermi_velocity_1e5_m_per_s": 7.35, "resistivity_times_mean_free_path_1e-16_ohm_m2": 23.7, "lowest_plasma_frequency_eV": 3.87, "highest_plasma_frequency_eV": 3.96, "resistivity_times_mean_free_path_along_best_axis_1e-16_ohm_m2": 23.4, "resistivity_times_mean_free_path_along_worst_axis_1e-16_ohm_m2": 24.1}, "ground_state": {"method": "r²SCAN", "program": "dft", "energy_above_hull_meV_per_atom": 20, "magnetic_order": "none"}, "notes_on_the_results": {"notes": ["The plasma frequency is 3.96 eV along b, 3.94 at 8° from [10−1] and 3.87 at 8° from [101], with a root mean square of 3.92. On their own k-mesh, these sums have 0.23 states per eV and atom at the Fermi level.", "The resistivity times λ is 23.4 × 10⁻¹⁶ Ω m² along b, 23.7 at 14° from the normal to the bc plane and 24.1 at 14° from c, with a harmonic mean of 23.7."]}, "run_times": {"this_property": ["r²SCAN single point with band energies, 5 runs (8 atoms, 250 k-points): from 8 s (bands at 320 k-points) to 17 s (bands at 882 k-points) on 16 vCPUs (AMD EPYC), summing to 58 s.", "BoltzTraP2, band interpolation and Boltzmann transport, 3 runs (8 atoms, 5 bands): from 5 s (126 irreducible k-points) to 9 s (882 irreducible k-points) on 4 vCPUs (AMD EPYC), summing to 20 s.", "Together these used 17 vCPU-minutes."]}}